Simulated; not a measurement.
{"formula": "MgBeSe2", "space_group": "I-42d", "property": "point defect", "of": {"defect": "Be vacancy"}, "method": {"name": "r²SCAN supercell at one k-point, searched from several starting structures in PBEsol, corrected for its size, and set against HSE06's band edges", "program": "VASP 6.6.1, with our DFT code for the band edges and the permittivity, and pydefect 0.10.1 for the correction", "known_error": "This sort of defect wasn't checked systematically, but donors' levels deeper than 0.1 eV were 0.4 eV from measured ones on average, and anion vacancies' 0.6 eV, and localised holes were up to 0.8 eV too deep; formation energies were 0.5 eV off for Schottky and Frenkel pairs, nearly all in halides, and a like calculation of neutral oxygen vacancies was 0.8 eV off."}, "notes": ["Charges from +4 to −2 were calculated, in a supercell of 48 atoms whose images lie 10.4 Å apart. There, at one mean-value k-point, away from Γ, VASP relaxed 43 defect structures with PBEsol, and then, with r²SCAN, the best at each charge that the defect held. A relaxation stops, often at its first step in the second functional, once it is predicted to gain under 4 meV more in the first or 8 meV in the second, and that gain is counted. One that runs out of steps may have up to 50 meV left. The size correction (after Kumagai and Oba) uses a static permittivity of 7.5 to 7.7 by axis.", "At a charge of 0 or above, the vacancy's holes can bond the anions around it in many ways. So further starting structures brought those anions together, or moved one towards the empty site. The most promising new structures, if any, were also relaxed in r²SCAN, and count where it finds them clearly lower. A still lower one isn't ruled out.", "The remaining notes are on the crystal's structure and ground state.", "The gap in r²SCAN is typically 20 to 30% too narrow, by our tests."], "caution": "Some of these results are doubtful; see the notes after them.", "values": {"host_band_gap_eV": 3.65, "stable_charges": null, "transition_levels": [{"charges": "0/-1", "above_valence_band_eV": null, "below_conduction_band_eV": null}, {"charges": "-1/-2", "above_valence_band_eV": 1.88, "below_conduction_band_eV": 1.77, "kind": "hole localised at the defect"}], "formation_energy_with_fermi_level_at_valence_band_top_eV": {"+3": 1.55, "0": null, "-1": 2.94, "-2": 4.82}, "formation_energy_with_fermi_level_in_mid_gap_eV": 1.12, "growth_for_these_energies": {"favours_the_defect": "most", "chemical_potentials_from_elements_at_0_K_eV": {"Be": -1.84}, "in_equilibrium_with": ["the phases into which the crystal would decompose, in its place", "solid BeSe from the Materials Project", "solid MgSe from the Materials Project", "solid MgSe₂ from the Materials Project"]}, "opposite_growth": {"chemical_potentials_from_elements_at_0_K_eV": {"Be": 0.0}, "in_equilibrium_with": ["the phases into which the crystal would decompose, in its place", "elemental Be"], "adds_to_formation_energy_eV": 1.84}, "unpaired_electrons": {"-1": 1, "-2": 0}, "capture_of_a_carrier": {"charge_before": -1, "captures": "electron", "zero_phonon_line_eV": 1.77, "relaxation_energy_eV": 0.45, "mean_phonon_energy_meV": 39, "huang_rhys_factor": 11.7, "classical_barrier_to_nonradiative_capture_eV": 0.96, "emission_peak_if_radiative_eV": 1.32, "emission_width_at_300_K_eV": 0.39}}, "structure": {"cell": {"a": 5.644, "c": 10.715}, "sites": [["Mg", "4a", 0, 0, 0], ["Be", "4b", 0, 0, 0.5], ["Se", "8d", 0.2962, 0.25, 0.125]], "relaxed_in": "r²SCAN", "starting_structure": "a calculated one from the Alexandria database"}, "ground_state": {"method": "r²SCAN", "program": "our DFT code", "energy_above_hull_meV_per_atom": 44, "magnetic_order": "none"}, "notes_on_the_results": {"notes": ["Aligned by the mean electrostatic potential, HSE06's valence-band top lies 0.34 eV below r²SCAN's, and its conduction-band bottom 0.06 eV above r²SCAN's, whose gap is 3.26 eV with the supercell's settings. Unless it is said below, a deep level stays put while those edges move, so its depth changes by that edge's shift.", "At the level (−1/−2) the hole is localised on a single Se (one with 1 Be and 2 Mg neighbours). Its energy is taken from the orbital that it empties, in the distorted cell with that orbital filled, since r²SCAN would spread it out, and moves with the valence-band top from r²SCAN to HSE06.", "At a charge of −2, its 4 nearest Se (at first 2.26 Å away) move about 0.1 Å outwards. At a charge of +3, with one unpaired electron and 85% of the atoms' spin on four Se, one Se atom nearby moves 2.4 Å, into the empty site, and then has 3 Se at 2.44 to 2.58 Å. At a charge of −1 the defect has the localised hole. 65% of its orbital is on one Se, with 17% in all on two more Se nearby. The first Se's bond to Be, of 2.17 Å, lengthens by 0.07 Å, and its 2 bonds to Mg, of 2.48 Å, lengthen by between 0.08 and 0.11 Å. The Se moves 0.23 Å relative to those neighbours.", "These energies put the crystal 44 meV per atom above its competing phases of other formulas, so it is taken as level with them, which narrows the chemical potentials' range or fixes them.", "At a charge of −1 the defect can capture an electron from the conduction-band bottom, which frees 1.77 eV. The atoms then move, by 3.0 amu^½ Å in mass-weighted distance, and give 0.45 eV to phonons, so the emission peaks at 1.32 eV. Of that relaxation, 0.12 eV is the correction for the cell's size, mostly for the ions' polarisation beyond it. The motion and its forces are only those within the cell. By the forces that set off that motion, the phonons' mean energy is 39 meV, and so the Huang–Rhys factor is 12. That makes the band 0.31 eV wide at half its height in the cold, and 0.39 eV at 300 K. The two states' parabolas cross 0.96 eV up, which is the classical barrier to capture without light. Any error in HSE06's gap passes into these energies. Stiff modes rule the phonons' mean energy, so the Huang–Rhys factor is a lower bound. In our tests in GaN, this method's emission peaks were 0.15 to 0.9 eV too low.", "These further numbers aren't settled. States at a charge of +2, +1 and 0 aren't counted, since this method can't put a further, loosely held hole on the same footing as the trapped first one. If they are counted, then by r²SCAN's own states, at +4, +3, +2, +1, 0, −1 and −2, without the trapped one, (+3/+2) lies 0.23 eV inside the valence band, (+2/+1) lies 0.45 eV above the valence-band top, (+1/0) lies 0.55 eV above the valence-band top and (0/−1) lies 1.00 eV above the valence-band top.", "With the Fermi level at the valence-band top, Mg on Be's site and a distant vacancy of Mg together cost 0.7 eV less, so there this vacancy may turn into such a pair. Whether a charge more positive than 0 is stable isn't known, since that turns on an energy that this method can't give.", "These numbers aren't settled, and are only for information. The charges that came out stable are +3, −1 and −2. With the Fermi level at the valence-band top, the formation energy came out at 2.80 eV or less at a charge of 0. A bound isn't a run's energy, but that of the next charge with a weakly bound carrier added. Counted from the valence-band top, the runs put the level (+3/−1) at 0.35 eV.", "With the Fermi level less than 1.24 eV below the conduction-band bottom its energy is below zero, so it would form until it had pushed the Fermi level back.", "The size correction reaches 1.8 eV, so the energy at a charge of +3 is less sure. At a charge of +3 it has in effect become Se on Be's site beside a vacancy of Se. No barrier to that change was calculated, so a plain vacancy may persist, with other levels. Only the nearest neighbours are listed, so longer bonds may be left out. HSE06 often makes so wide a gap too narrow, by a few tenths of an eV or, in the widest, by over 2 eV, so levels may lie further from one edge or both than is given, and one just inside the true gap may be missed. The edges' error also passes into the formation energies of charged states, and of those with a shallow or localised carrier."]}, "run_times": {"this_property": ["Our DFT code, r²SCAN single point (8 atoms, 75 k-points): 3 s on 4 vCPUs (Intel Xeon 6975P-C).", "Our DFT code, HSE06 single point with band energies (8 atoms, 32 k-points, bands at 1 k-point): 23 s on 16 vCPUs (AMD EPYC).", "Our DFT code, r²SCAN single point with band energies (8 atoms, 5×5×5 k-mesh, bands at 4 k-points): 10 s on 4 vCPUs (AMD EPYC).", "Our DFT code, r²SCAN DFPT Γ-point phonons, permittivity and Born charges with their ground state (8 atoms, 75 k-points, further k-points of its own for the field's response): 20 s on 16 vCPUs (AMD EPYC).", "pydefect, finite-size charge corrections, 47 runs: 2 to 5 s each on 4 vCPUs, summing to 2.2 min.", "Its runs, timed or not, include those on the perfect crystal, and any on an element, but not those behind its hull of competing phases."]}}